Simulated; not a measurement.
{"material": "amorphous Al₉₀Mg₁₀ oxynitride with 50% N", "nominal_atomic_percent": {"Al": 41.67, "Mg": 4.63, "N": 26.85, "O": 26.85}, "how_its_cells_were_made": "The learned potential PET-MAD-S 1.6 cooled 6 melts of about 99 atoms (starting temperature 3100 to 3700 K) at 69 to 82 K/ps, with its pressure corrected to DFT's, to 45% of their starting temperature, and then to 300 K in a few ps. VASP, in r²SCAN+rVV10 without spin, then relaxed each glass's atoms and volume at 0 K. Springs kept the hot anions from pairing. So fast a quench leaves more disorder than a real glass has, and the composition may really crystallise or unmix.", "cell": "Number 6 of 6. One cell's values scatter about the glass's.", "atoms_in_the_cell": {"Al": 40, "Mg": 5, "N": 26, "O": 26}, "structure": {"method": "A learned potential's quench, last relaxed in r²SCAN+rVV10 by our DFT code.", "cubic_cell_side_angstrom": 10.333, "positions_angstrom": {"Al": [[4.41, 7.41, 7.16], [1.78, 2.87, 4.7], [7.42, 6.8, 6.55], [2.58, 9.14, 3.39], [1.84, 8.11, 5.94], [5.78, 4.99, 5.91], [2.41, 8.4, 0.51], [7.2, 0.84, 9.02], [7.46, 0.76, 6.18], [4.98, 3.07, 8.14], [4.88, 1.14, 2.56], [10.12, 5.88, 6.21], [9.15, 2.97, 4.62], [9.72, 1.61, 9.83], [0.08, 8.6, 3.13], [8.78, 9.32, 0.57], [8.89, 6.78, 9.04], [9.15, 6.11, 3.86], [8.32, 4.89, 0.98], [1.3, 9.88, 8.5], [6.49, 8.43, 9.17], [7.97, 3.31, 7.5], [1.91, 6.04, 3.75], [3.73, 4.04, 3.26], [1.08, 0.53, 5.51], [2.46, 2.11, 7.12], [6.26, 5.55, 8.86], [4.8, 7.77, 4.49], [7.43, 9.73, 3.65], [0.43, 3.42, 1.93], [1.43, 6.88, 8.39], [5.31, 3.46, 0.69], [4.25, 0.6, 9.61], [4.09, 0.16, 5.37], [0.18, 4.29, 9.19], [1.35, 0.3, 0.76], [7.36, 7.72, 2.12], [6.44, 4.79, 2.76], [2.69, 5.22, 6.21], [0.4, 6.49, 1.01]], "Mg": [[2.63, 2.61, 10.15], [3.31, 5.44, 9.47], [9.09, 8.87, 6.74], [7.87, 1.84, 1.86], [5.86, 2.54, 5.04]], "N": [[0.92, 8.45, 7.51], [4.53, 1.75, 0.82], [3.65, 1.86, 8.44], [8.2, 0.77, 0.21], [3.72, 8.71, 5.9], [0.36, 6.75, 2.87], [1.42, 6.36, 5.49], [8.73, 9.04, 2.47], [2.74, 1.38, 5.41], [2.71, 9.9, 9.85], [8.86, 7.05, 5.46], [1.85, 3.98, 3.14], [3.06, 6.29, 7.63], [1.12, 9.27, 4.6], [1.52, 9.23, 1.9], [9.35, 2.98, 8.71], [5.02, 4.35, 9.49], [7.81, 7.85, 8.04], [1.93, 6.81, 10.27], [7.81, 5.97, 2.47], [0.85, 2.02, 0.77], [10.21, 5.83, 8.12], [10.11, 4.76, 0.73], [7.1, 5.03, 7.27], [5.65, 6.83, 5.86], [7.87, 2.49, 5.8]], "O": [[9.58, 7.64, 0.14], [7.07, 8.39, 0.51], [6.36, 4.37, 4.38], [6.61, 0.84, 2.97], [3.61, 5.17, 4.63], [3.29, 7.47, 3.41], [4.79, 3.66, 6.49], [6.59, 2.34, 8.34], [9.21, 2.95, 2.81], [5.3, 7.18, 8.78], [7.67, 5.72, 9.91], [1.92, 4.09, 9.26], [4.55, 2.54, 3.56], [0.26, 1.93, 4.79], [0.09, 10.16, 9.82], [1.1, 0.88, 7.35], [6.22, 8.33, 3.42], [4.8, 4.7, 2.0], [5.71, 0.68, 5.76], [7.0, 3.63, 1.39], [5.75, 10.06, 9.13], [4.01, 10.17, 3.48], [9.65, 4.65, 4.89], [8.13, 0.2, 7.69], [1.89, 3.65, 6.34], [8.23, 9.92, 5.16]]}}, "density": {"method": "The volume that VASP's r²SCAN+rVV10 gave after the learned potential's quench.", "known_error": "It was 4% from the measured density (root mean square) in 45 oxide glasses and dense films.", "g_per_cm3": 2.98}, "thermal_conductivity": {"method": "Calculated by the harmonic theory of Allen and Feldman, in r²SCAN+rVV10 without spin, by our plane-wave PAW DFT code. That relaxed the cell's atoms again at its volume, to 0.003 eV/Å, and found its force constants by perturbation theory, at 500 eV and Γ. They were interpolated to 4×4×4 wavevectors, with the long-ranged forces of the Born charges. A mode's diffusivity sums its couplings to the others by the heat flux, and we gave that sum's delta function a Gaussian's standard deviation of 1.6 meV, which is four spacings of the lower half of the modes. The modes have Bose–Einstein statistics, and the structure is frozen at every temperature. Anharmonicity, the long free paths of sound waves, any electrons' heat and a film's interfaces are left out.", "known_error": "It usually reads low, and it failed its check on films. For about 55 bulk oxide glasses at room temperature, it gave a median 0.8 of the measured value, and 0.65 to 1.1 for eight in ten. About a quarter of those were measured as diffusivities, which we multiplied by our own heat capacities. For 19 oxide and nitride films the median was 0.8 too, but that range was 0.5 to 1.6, and it predicted the changes between one laboratory's films no better than assuming none. In–Zn and In–Ga–Zn oxides read 0.45 to 0.75, and no oxide of Hf or Zr could be checked. Other temperatures are nearly unchecked, and the cold values can be much lower still, as Si₃N₄'s was at 100 K.", "cautions": ["Some of these results are doubtful; see the notes after them."], "at_300_k_w_per_m_k": 1.47, "along_x_y_and_z_at_300_k_w_per_m_k": [1.4, 1.55, 1.46], "by_temperature_w_per_m_k": {"100 K": 0.565, "150 K": 0.903, "200 K": 1.16, "250 K": 1.34, "300 K": 1.47, "400 K": 1.64, "500 K": 1.74, "600 K": 1.8}, "notes_on_the_results": {"cautions": ["In this cell, halving or doubling the Gaussian changes the value at 100 K by 17%."]}}, "dielectric_response": {"method": "Perturbation theory in r²SCAN+rVV10 by our DFT code, on a shifted 2×2×2 mesh, with the ions' part from the harmonic modes at Γ. One soft mode can dominate that part in a cell.", "known_error": "These weren't themselves checked against measurements. In 356 oxide cells both constants were a median 2% above those of a method in VASP, whose static constant erred by about 25% against measured oxides. That one was 1.6 to 1.8 times too high for five of nine films with much La or Zr, and only 0.4 to 0.6 of the four highest measured constants, those of Nb₂O₅, SrTa₂O₆, LaLuO₃ and a bismuth borate.", "electronic_dielectric_constant": 3.53, "static_dielectric_constant": 8.43, "mean_born_charges_e": {"Al": 2.58, "Mg": 1.98, "N": -2.32, "O": -2.03}}, "run_times": ["r²SCAN+rVV10 relaxation, perturbation theory with a field and Allen–Feldman sums in our DFT code (97 atoms): 308 s on 16 vCPUs (AMD EPYC)."]}